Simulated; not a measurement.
{"formula": "C21H16FN", "space_group": "P-1", "property": "electric field gradients and quadrupole couplings", "method": {"name": "r²SCAN+rVV10", "program": "dft", "known_error": "In our tests on 74 crystals, 83 quadrupole couplings of various elements lay typically 10% from the measured ones, and within 25% four times in five, though small ones can be far off."}, "notes": ["The gradients are for atoms at rest. Vzz is the tensor's principal value of largest size. A coupling is the size of eQVzz/h, for the isotope's tabulated quadrupole moment Q (Stone, IAEA, INDC(NDS)-0833, 2021). A site's number counts its element's sites in the structure's order.", "Our tests had no ²H, and no ¹⁴N in a molecule. Where water or a CH₃, NH₃ or NH₄ group turns, a measured coupling is an average, and can be far smaller.", "The remaining notes are on the crystal's structure and ground state.", "In a crystal of molecules, the gap in r²SCAN+rVV10 was typically 35 to 45% narrower than by G₀W₀ in our tests."], "caution": "Some of these results are doubtful; see the notes after them.", "values": {"sites": {"C1": {"Vzz_1e21_V_per_m2": 2.63, "asymmetry": 0.14}, "C2": {"Vzz_1e21_V_per_m2": 0.58, "asymmetry": 0.95}, "C3": {"Vzz_1e21_V_per_m2": 1.31, "asymmetry": 0.08}, "C4": {"Vzz_1e21_V_per_m2": -2.33, "asymmetry": 0.05}, "C5": {"Vzz_1e21_V_per_m2": 1.74, "asymmetry": 0.42}, "C6": {"Vzz_1e21_V_per_m2": -2.2, "asymmetry": 0.36}, "C7": {"Vzz_1e21_V_per_m2": 2.64, "asymmetry": 0.45}, "C8": {"Vzz_1e21_V_per_m2": 2.81, "asymmetry": 0.15}, "C9": {"Vzz_1e21_V_per_m2": 1.57, "asymmetry": 0.26}, "C10": {"Vzz_1e21_V_per_m2": 3.06, "asymmetry": 0.16}, "C11": {"Vzz_1e21_V_per_m2": 4.41, "asymmetry": 0.89}, "C12": {"Vzz_1e21_V_per_m2": 2.3, "asymmetry": 0.62}, "C13": {"Vzz_1e21_V_per_m2": 3.14, "asymmetry": 0.06}, "C14": {"Vzz_1e21_V_per_m2": 2.74, "asymmetry": 0.19}, "C15": {"Vzz_1e21_V_per_m2": 2.89, "asymmetry": 0.19}, "C16": {"Vzz_1e21_V_per_m2": 2.73, "asymmetry": 0.14}, "C17": {"Vzz_1e21_V_per_m2": 2.9, "asymmetry": 0.19}, "C18": {"Vzz_1e21_V_per_m2": 3.37, "asymmetry": 0.11}, "C19": {"Vzz_1e21_V_per_m2": 3.0, "asymmetry": 0.09}, "C20": {"Vzz_1e21_V_per_m2": 2.86, "asymmetry": 0.12}, "C21": {"Vzz_1e21_V_per_m2": 2.83, "asymmetry": 0.2}, "H1": {"Vzz_1e21_V_per_m2": 2.89, "asymmetry": 0.07, "isotope": "2H", "quadrupole_coupling_size_MHz": 0.2, "highest_NQR_line_MHz": 0.153}, "H2": {"Vzz_1e21_V_per_m2": 2.85, "asymmetry": 0.06, "isotope": "2H", "quadrupole_coupling_size_MHz": 0.197, "highest_NQR_line_MHz": 0.151}, "H3": {"Vzz_1e21_V_per_m2": 2.85, "asymmetry": 0.06, "isotope": "2H", "quadrupole_coupling_size_MHz": 0.197, "highest_NQR_line_MHz": 0.151}, "H4": {"Vzz_1e21_V_per_m2": 2.96, "asymmetry": 0.08, "isotope": "2H", "quadrupole_coupling_size_MHz": 0.204, "highest_NQR_line_MHz": 0.157}, "H5": {"Vzz_1e21_V_per_m2": 2.85, "asymmetry": 0.05, "isotope": "2H", "quadrupole_coupling_size_MHz": 0.197, "highest_NQR_line_MHz": 0.151}, "H6": {"Vzz_1e21_V_per_m2": 2.94, "asymmetry": 0.08, "isotope": "2H", "quadrupole_coupling_size_MHz": 0.203, "highest_NQR_line_MHz": 0.156}, "H7": {"Vzz_1e21_V_per_m2": 2.87, "asymmetry": 0.07, "isotope": "2H", "quadrupole_coupling_size_MHz": 0.199, "highest_NQR_line_MHz": 0.152}, "H8": {"Vzz_1e21_V_per_m2": 2.89, "asymmetry": 0.05, "isotope": "2H", "quadrupole_coupling_size_MHz": 0.2, "highest_NQR_line_MHz": 0.153}, "H9": {"Vzz_1e21_V_per_m2": 2.86, "asymmetry": 0.06, "isotope": "2H", "quadrupole_coupling_size_MHz": 0.197, "highest_NQR_line_MHz": 0.151}, "H10": {"Vzz_1e21_V_per_m2": 2.77, "asymmetry": 0.07, "isotope": "2H", "quadrupole_coupling_size_MHz": 0.192, "highest_NQR_line_MHz": 0.147}, "H11": {"Vzz_1e21_V_per_m2": 2.7, "asymmetry": 0.06, "isotope": "2H", "quadrupole_coupling_size_MHz": 0.186, "highest_NQR_line_MHz": 0.143}, "H12": {"Vzz_1e21_V_per_m2": 2.87, "asymmetry": 0.06, "isotope": "2H", "quadrupole_coupling_size_MHz": 0.198, "highest_NQR_line_MHz": 0.151}, "H13": {"Vzz_1e21_V_per_m2": 2.72, "asymmetry": 0.08, "isotope": "2H", "quadrupole_coupling_size_MHz": 0.188, "highest_NQR_line_MHz": 0.145}, "H14": {"Vzz_1e21_V_per_m2": 2.9, "asymmetry": 0.05, "isotope": "2H", "quadrupole_coupling_size_MHz": 0.2, "highest_NQR_line_MHz": 0.153}, "H15": {"Vzz_1e21_V_per_m2": 2.85, "asymmetry": 0.06, "isotope": "2H", "quadrupole_coupling_size_MHz": 0.197, "highest_NQR_line_MHz": 0.151}, "H16": {"Vzz_1e21_V_per_m2": 2.91, "asymmetry": 0.06, "isotope": "2H", "quadrupole_coupling_size_MHz": 0.201, "highest_NQR_line_MHz": 0.154}, "N": {"Vzz_1e21_V_per_m2": -7.36, "asymmetry": 0.08, "Vzz_axis": "at 89° to its shortest bond (to C)", "isotope": "14N", "quadrupole_coupling_size_MHz": 3.64, "highest_NQR_line_MHz": 2.8}, "F": {"Vzz_1e21_V_per_m2": 27.1, "asymmetry": 0.16}}}, "structure": {"cell": {"a": 8.73, "b": 8.654, "c": 10.279, "alpha": 74.95, "beta": 77.17, "gamma": 82.07}, "sites": [["C", "2i", 0.0188, 0.2987, 0.0745], ["C", "2i", 0.035, 0.2483, 0.4899], ["C", "2i", 0.0583, 0.2591, 0.3457], ["C", "2i", 0.0923, 0.7052, 0.6915], ["C", "2i", 0.114, 0.6868, 0.8252], ["C", "2i", 0.1257, 0.7204, 0.4656], ["C", "2i", 0.154, 0.2131, 0.5761], ["C", "2i", 0.1546, 0.3077, 0.6677], ["C", "2i", 0.1701, 0.2697, 0.106], ["C", "2i", 0.182, 0.8546, 0.2184], ["C", "2i", 0.1871, 0.2516, 0.2391], ["C", "2i", 0.2104, 0.7226, 0.3251], ["C", "2i", 0.2597, 0.8597, 0.0843], ["C", "2i", 0.2678, 0.0829, 0.5713], ["C", "2i", 0.2656, 0.2732, 0.7514], ["C", "2i", 0.3161, 0.5943, 0.2939], ["C", "2i", 0.3679, 0.7334, 0.0546], ["C", "2i", 0.369, 0.6591, 0.5722], ["C", "2i", 0.3777, 0.0477, 0.6562], ["C", "2i", 0.3775, 0.1425, 0.7468], ["C", "2i", 0.3948, 0.6004, 0.1595], ["H", "2i", 0.0057, 0.3119, 0.9697], ["H", "2i", 0.0676, 0.4095, 0.672], ["H", "2i", 0.0987, 0.9535, 0.2415], ["H", "2i", 0.2299, 0.6609, 0.8513], ["H", "2i", 0.2363, 0.9625, 0.0027], ["H", "2i", 0.2747, 0.2588, 0.0283], ["H", "2i", 0.2679, 0.0081, 0.5013], ["H", "2i", 0.2656, 0.3508, 0.8189], ["H", "2i", 0.3334, 0.4884, 0.3748], ["H", "2i", 0.4021, 0.7156, 0.6439], ["H", "2i", 0.3998, 0.5299, 0.6016], ["H", "2i", 0.4309, 0.7396, 0.95], ["H", "2i", 0.4344, 0.7082, 0.4697], ["H", "2i", 0.4661, 0.9477, 0.6503], ["H", "2i", 0.4653, 0.1162, 0.8113], ["H", "2i", 0.4766, 0.5001, 0.1368], ["N", "2i", 0.2016, 0.6933, 0.5752], ["F", "2i", 0.3349, 0.2243, 0.2666]], "relaxed_in": "r²SCAN+rVV10", "starting_structure": "a measured one from the Crystallography Open Database"}, "ground_state": {"method": "r²SCAN+rVV10", "program": "dft", "energy_above_hull_meV_per_atom": 197, "magnetic_order": "none"}, "notes_on_the_results": {"notes": ["By Löwdin's projections, N's p orbital along the axis of Vzz holds 1.53 electrons, and the two across it 1.18 each on average. These counts move charge from anions to cations, so they compare only between sites with like neighbours, and to about 0.03 electron. In our tests such counts followed large changes of a gradient, but not always those of about 10%.", "Where the asymmetry is near 1, Vzz's sign and axis say little.", "The remaining notes are on the crystal's structure and ground state.", "Its volume ends 5% smaller than in the measured structure from which it began. The calculation leaves out thermal and zero-point expansion."]}, "run_times": {"this_property": ["r²SCAN+rVV10 single point with electric field gradients (78 atoms, 60 k-points): 30 s on 16 vCPUs (Intel Xeon).", "r²SCAN+rVV10 single point (78 atoms, 60 k-points): 59 s on 16 vCPUs (Intel Xeon).", "Together these used 24 vCPU-minutes."]}}